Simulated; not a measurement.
{"formula": "La4GaSi3", "space_group": "Pmm2", "property": "orbital make-up of the electronic states", "method": {"name": "r²SCAN, with Löwdin's projections of the states", "program": "our DFT code", "known_error": "In our tests on 61 crystals, our DFT code and VASP agreed within 0.05 eV on a centre and 1 point on a share nine times in ten, but another choice of orbitals often changes a share by 10 to 60% of itself, and typically moves a centre by 0.1 eV, or by 0.3 for an early metal's d and 0.7 for a metal's p."}, "notes": ["Our DFT code projects the states on free atoms' orbitals, made orthogonal by Löwdin's method, and our own script averages over energy, so counts and shares are approximate.", "A shell's centre is the mean energy of the middle 80% of its filled states, over all its element's atoms, and its marks are the means around their 10% and 90% points. Its count includes its share of the bonds, so a formally empty shell has one too.", "Energies are from the Fermi level, and states are counted down to −12 eV, or −17 for La 5d, Ga 4s, Ga 4p and Si 3p. A shell may have gaps between its marks, so its centre is a mean and needn't be a level. Weight in a distant band can pull a mark far out, and the centre too.", "Densities of states are of both spins, and are converged to about 5%, except beside narrow peaks and in dips. Those at the Fermi level are averaged over about 0.1 eV, so beside a steep edge they take in its tail.", "The rest of the states lies in shells that aren't named, such as most elements' outer s, or in no orbital, as between the atoms. Most metals' empty p shells aren't projected on, so their neighbours' counts and shares take in part of that weight.", "The d shell of La is wide enough to take in part of the neighbours' states, so its weight in the filled states and at the Fermi level can be too high.", "The f shell of La is empty in the free atom, so its count is mixed in from other states, and its weight in the filled states and at the Fermi level depends much on the projection.", "The remaining notes are on the crystal's structure and ground state.", "r²SCAN can give a metal moments that are too large, or that the real one lacks, and can choose the wrong order."], "values": {"filled_shells": {"La 5d": {"electrons_per_atom": 2.2, "centre_eV": -1.79, "lower_mark_eV": -6.1, "upper_mark_eV": -0.3}, "La 4f": {"electrons_per_atom": 0.1, "centre_eV": -1.51, "lower_mark_eV": -4.7, "upper_mark_eV": -0.2}, "Ga 4s": {"electrons_per_atom": 1.1, "centre_eV": -6.13, "lower_mark_eV": -8.6, "upper_mark_eV": -3.0}, "Ga 4p": {"electrons_per_atom": 2.1, "centre_eV": -1.98, "lower_mark_eV": -6.5, "upper_mark_eV": -0.5}, "Si 3p": {"electrons_per_atom": 2.8, "centre_eV": -2.52, "lower_mark_eV": -5.8, "upper_mark_eV": -1.1}}, "states_at_the_fermi_level_per_eV_per_atom": 0.5, "mean_states_per_eV_per_atom_in_ranges_from_the_fermi_level": {"−1.5 to 0 eV": 0.65, "−0.3 to 0 eV": 0.51, "0 to 0.3 eV": 0.56, "0 to 1.5 eV": 0.75}, "shares_at_the_fermi_level_percent": {"La 5d": 65, "Si 3p": 12, "La 4f": 7, "Ga 4p": 6, "the rest": 9}, "states_at_the_fermi_level_per_eV_per_atom_of_its_element": {"La 5d": 0.66, "La 4f": 0.069, "Ga 4s": 0.015, "Ga 4p": 0.26, "Si 3p": 0.16}}, "structure": {"cell": {"a": 4.069, "b": 4.561, "c": 11.434}, "sites": [["La", "1a", 0, 0, 0], ["La", "1b", 0, 0.5, 0.4965], ["La", "1c", 0.5, 0, 0.2823], ["La", "1d", 0.5, 0.5, 0.7838], ["Ga", "1a", 0, 0, 0.7064], ["Si", "1b", 0, 0.5, 0.2058], ["Si", "1c", 0.5, 0, 0.5721], ["Si", "1d", 0.5, 0.5, 0.0761]], "relaxed_in": "r²SCAN", "starting_structure": "a calculated one from the Materials Project"}, "ground_state": {"method": "r²SCAN", "program": "our DFT code", "energy_above_hull_meV_per_atom": 3, "magnetic_order": "antiferromagnetic"}, "notes_on_the_results": {"notes": ["Within 1.5 eV of the Fermi level the density of states, per eV and atom and averaged over about 0.1 eV, is highest (1.17) at the upper end of that range. Within 1.5 eV of the Fermi level it is lowest (0.44) at −1.10 eV."]}, "run_times": {"this_property": ["Our DFT code, r²SCAN single point with density of states (16 atoms, 216 k-points, 720-point k-mesh for the density of states, spin-polarised): 2.8 min on 16 vCPUs (AMD EPYC)."]}}